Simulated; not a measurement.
{"property": "binding energies and charge levels of a defect pair", "host": "4H-SiC", "formula": "SiC", "space_group": "P6_3mc", "defect": "C on a site of Si next to P on a site of Si", "symbol": "C_Si–P_Si", "method": "The defects' values and the gaps are calculated by DFT, and not measured. The main ones are the hybrid HSE06's, with r²SCAN's beside them where those were obtained. The program is the DFT code, a plane-wave PAW code, at 420 eV, with one mean-value k-point in each supercell. In every functional the cell is held at r²SCAN's lattice, and the host's sites and the distances between them are r²SCAN's. At each charge r²SCAN relaxed many starts in the small cell (sites, bonds made or broken, spins and random moves), and the best of those in the main cell. HSE06 then relaxed the best few at the charges that might be stable, with further starts where a carrier might settle on one atom. In the main cell the lowest states' energies add r²SCAN's change from that k-point to a 2×2×2 mesh. Charged cells have Kumagai and Oba's correction (Phys. Rev. B 89, 195205), by our own code, with the static permittivity. Band edges are the perfect crystal's in the same functional, a hybrid's from a coarse mesh plus r²SCAN's change to a fine one, and they aren't shifted to the measured gap. As a check of the size, r²SCAN's lowest structures were relaxed again in the large cell. There is no spin–orbit coupling, dispersion term or vibrational energy. Each run's spin is collinear and fixed. Open shells with no net spin were tried only on dangling bonds in a covalent crystal, or where some moments had turned over by themselves. Holes on separate anions were mostly tried only with parallel spins, so their net spin is undecided.", "known_error": "Against 60 measured levels of pairs, most of them in Si and none a deep one in an oxide, this method's HSE06 missed by 0.09 eV on average and by at most 0.42, so close levels or spins may be in the wrong order, and 14 of the 60 came out metastable or at or beyond a band's edge. Against 18 measured binding energies HSE06 missed by 0.21 eV on average and by at most 0.74, nearly always binding too strongly. Other functionals' values weren't checked against measurements. Levels in wide-gap oxides and nitrides are probably less sure, since they move with the share of exact exchange. The large cell moved about 95% of r²SCAN's levels and bindings by 0.09 eV or less, though it tends to move a layered host's further. Searching 61 defects again, with three times the random moves, found a lower state in HSE06 for 5 of them, by 0.2 to 0.5 eV, and at 7 of 183 stable charges.", "definitions": "The two parts are nearest neighbours of their kinds of site, and an interstitial lies beside its partner or on an atom beside it. A binding energy is the separate parts' energy less the pair's, so it's positive where they attract. At a fixed charge the parts share it in the cheapest way that their counted states allow, which may leave a hole (h⁺) or an electron (e⁻) to the crystal. At a given Fermi level each has its own stable charge, and electrons come and go at that level. A neutral defect is the lowest of its neutral state and its charged ones with their carriers given to the crystal, at the band's edge or self-trapped. Each charge has the lowest sites, shape and spin that were found for it, so a level may join states on unlike sites. Levels are thermodynamic. Stable charges, structures and unlabelled values are HSE06's. A level at or just beyond an edge is of a localised state, and may lie inside the real gap, above all where HSE06's is too narrow. Another functional's values are for the same charges, from its own valence band, and may lie outside its own gap. They're left out where no such state was obtained in it, or its lowest isn't counted. A state isn't counted if a carrier has over 30% of its weight spread on the far half of the atoms, so shallow, hydrogen-like levels are missing, and such a donor or acceptor shows as charged across the gap. Nor is one in which the host breaks down at an extreme charge, by joining its anions with more holes than the parts bring or by further atoms leaving their sites, though most that have a milder charge's shape do count, as do most pairs with v_O at +2. Such states weren't searched in full. A state's energy is its cell's less the perfect cell's, with its electrons exchanged at the valence band's top and no reservoir for its atoms. Its nearest atoms are in Å from its middle. An atom's moment is the spin in its share of the cell, which can be a neighbour's dangling bond's. A small v is a vacancy.", "notes_with_values_in_HSE06_unless_they_name_another_method": [], "band_gap_eV": {"HSE06": 3.14, "r2SCAN": 2.6}, "binding_energies": {"at_fixed_charge": [{"reaction": "C_Si(0) + P_Si(+1) → C_Si–P_Si(+1)", "binding_eV": {"HSE06": -0.01, "r2SCAN": 0.0, "r2SCAN_in_the_large_cell": 0.0}}, {"reaction": "C_Si(0) + P_Si(+1) + 2 e⁻ → C_Si–P_Si(-1)", "binding_eV": {"HSE06": 0.33}}], "by_fermi_level_in_HSE06": [{"fermi_level": "the valence band's top", "reaction": "C_Si(0) + P_Si(+1) → C_Si–P_Si(+1)", "binding_eV": {"HSE06": -0.01}}, {"fermi_level": "mid-gap", "reaction": "C_Si(0) + P_Si(+1) → C_Si–P_Si(+1)", "binding_eV": {"HSE06": -0.01}}, {"fermi_level": "the conduction band's bottom", "reaction": "C_Si(0) + P_Si(+1) + 2 e⁻ → C_Si–P_Si(-1)", "binding_eV": {"HSE06": 0.33}}], "between_neutral_defects_in_HSE06": {"binding_eV": {"HSE06": 0.13}, "with_their_carriers_in_the_crystal": ["P_Si(+1)"]}}, "stable_charges_in_HSE06": [1, -1], "charge_transition_levels": [{"transition": "(+1/-1)", "above_valence_band_eV": {"HSE06": 2.97, "r2SCAN": 2.51, "r2SCAN_in_the_large_cell": 2.51}, "below_conduction_band_in_HSE06_eV": 0.17}], "levels_of_metastable_charges_between": [{"transition": "(+1/0)", "above_valence_band_eV": {"HSE06": 3.0, "r2SCAN": 2.46, "r2SCAN_in_the_large_cell": 2.47}, "below_conduction_band_in_HSE06_eV": 0.14}, {"transition": "(0/-1)", "above_valence_band_eV": {"HSE06": 2.93, "r2SCAN": 2.56, "r2SCAN_in_the_large_cell": 2.54}, "below_conduction_band_in_HSE06_eV": 0.21}], "parts_alone": {"C_Si": {"stable_charges_in_HSE06": [0], "charge_transition_levels": []}, "P_Si": {"stable_charges_in_HSE06": [1], "charge_transition_levels": []}}, "states": [{"method": "HSE06, with r²SCAN's change to the finer mesh in its energy", "charge": 3, "stable_for_fermi_levels_eV": null, "net_spin_μB": 0, "structure": "One C lies 0.49 Å from a 4-fold site of Si, with 3 C at 1.50 to 1.58 Å. One P lies on a 4-fold site of Si, with 4 C at 1.80 to 1.89 Å. Those two atoms are 2.72 Å apart.", "energy_eV": {"HSE06": 270.384}, "of_which_Kumagai_Oba_correction_eV": 1.228}, {"method": "HSE06, with r²SCAN's change to the finer mesh in its energy", "charge": 2, "stable_for_fermi_levels_eV": null, "net_spin_μB": 1, "structure": "One C lies 0.47 Å from a 4-fold site of Si, with 3 C at 1.52 to 1.53 Å. One P lies on a 4-fold site of Si, with 4 C at 1.78 to 1.81 Å. Those two atoms are 3.52 Å apart. Its largest moments, in μB, are 0.66 on C.", "energy_eV": {"HSE06": 269.36}, "of_which_Kumagai_Oba_correction_eV": 0.531}, {"method": "HSE06, with r²SCAN's change to the finer mesh in its energy", "charge": 1, "stable_for_fermi_levels_eV": [0.0, 2.97], "net_spin_μB": 0, "structure": "One C lies on a 4-fold site of Si, with 4 C at 1.65 to 1.70 Å. One P lies on a 4-fold site of Si, with 4 C at 1.81 to 1.87 Å. Those two atoms are 3.01 Å apart.", "energy_eV": {"HSE06": 268.668}, "of_which_Kumagai_Oba_correction_eV": 0.114, "nearest_atoms": ["C 0.75 1.30 0.00", "P -0.75 -1.30 0.00", "C -0.59 2.09 -0.56", "C 0.77 1.30 1.66", "C 2.12 2.07 -0.57", "C 0.73 -0.30 -0.56", "C -2.25 -0.50 -0.61", "C -0.77 -1.36 1.81", "C -0.74 -3.03 -0.62"]}, {"method": "HSE06, with r²SCAN's change to the finer mesh in its energy", "charge": 0, "stable_for_fermi_levels_eV": null, "net_spin_μB": 1, "structure": "One C lies 0.52 Å from a 4-fold site of Si, with 3 C at 1.56 to 1.57 Å. One P lies on a 4-fold site of Si, with 4 C at 1.71 to 1.84 Å. Those two atoms are 3.52 Å apart. Its largest moments, in μB, are 0.56 on C.", "energy_eV": {"HSE06": 271.668}, "of_which_Kumagai_Oba_correction_eV": 0}, {"method": "HSE06, with r²SCAN's change to the finer mesh in its energy", "charge": -1, "stable_for_fermi_levels_eV": [2.97, 3.14], "net_spin_μB": 0, "structure": "One C lies 0.80 Å from a 4-fold site of Si, with 3 C at 1.60 Å. One P lies on a 4-fold site of Si, with 4 C at 1.70 to 1.84 Å. Those two atoms are 3.78 Å apart.", "energy_eV": {"HSE06": 274.599}, "of_which_Kumagai_Oba_correction_eV": 0.216, "nearest_atoms": ["C 0.75 1.73 0.16", "P -0.75 -1.73 -0.16", "C -0.62 1.84 -0.65", "C 0.75 1.05 1.60", "C 2.12 1.85 -0.65", "C 0.68 -1.06 -0.80", "C -2.26 -0.86 -0.72", "C -0.84 -3.47 -0.72", "C -0.79 -1.70 1.68", "Si -0.72 3.61 -0.08", "Si 0.75 2.77 2.32", "Si 2.22 3.62 -0.08"]}], "search": {"charges_tried": [-3, -2, -1, 0, 1, 2, 3], "r2SCAN_relaxations_in_the_small_cell": 353, "r2SCAN_relaxations_in_the_main_cell": 28, "HSE06_relaxations": 7}, "host_crystal": {"lattice": "relaxed in r²SCAN", "primitive_cell_Å": ["3.0775 0.0000 0.0000", "-1.5388 2.6652 0.0000", "0.0000 0.0000 10.0765"], "atoms_Å": ["Si 0.0000 0.0000 10.0762", "Si 0.0000 0.0000 5.0380", "Si 0.0000 1.7768 2.5194", "Si 1.5388 0.8884 7.5577", "C 0.0000 0.0000 1.8885", "C 0.0000 0.0000 6.9268", "C 0.0000 1.7768 4.4143", "C 1.5388 0.8884 9.4526"], "static_permittivity_in_r2SCAN_xx_yy_zz": [9.7, 9.7, 10.4], "supercells": {"small": {"atoms": 96, "nearest_image_Å": 10.7}, "main": {"atoms": 160, "nearest_image_Å": 12.3, "matrix": [[0, 4, 0], [2, -1, -1], [-5, -2, 0]], "k_point": [0.188, 0.145, 0.25]}, "large": {"atoms": 320, "nearest_image_Å": 15.9}}}, "run_times": ["search of many r²SCAN relaxations, four at a time, in the small cell, 10 runs (96 atoms): 430 to 1,075 s each on 16 vCPUs (AMD EPYC).", "r²SCAN relaxation, in the main cell, 29 runs: 26 to 150 s each on 8 vCPUs (AMD EPYC, Intel Xeon).", "HSE06 band edges, in the primitive cell (8 atoms): 8 s on 32 vCPUs (AMD EPYC).", "r²SCAN band edges, in the primitive cell, 2 runs (8 atoms): 6 to 10 s each on 32 vCPUs (AMD EPYC).", "HSE06 relaxation, in the main cell, 8 runs: 5 to 10 s each on one H100.", "r²SCAN single point, in the main cell on 2×2×2 k-points, 11 runs: 30 to 81 s each on 16 vCPUs (AMD EPYC).", "r²SCAN single point, in the main cell, 5 runs: 19 to 54 s each on 8 vCPUs (AMD EPYC).", "r²SCAN relaxation, in the large cell: 31 s on 32 vCPUs (AMD EPYC).", "r²SCAN relaxation, in the large cell, 3 runs: 4 to 6 s each on one H100."]}